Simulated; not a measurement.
{"formula": "Zr8Cu", "space_group": "I4/mmm", "property": "electric field gradients and quadrupole couplings", "method": {"name": "r²SCAN", "program": "dft", "known_error": "In our tests on 74 crystals, 83 quadrupole couplings of various elements lay typically 10% from the measured ones, and within 25% four times in five, though small ones can be far off."}, "notes": ["The gradients are for atoms at rest. Vzz is the tensor's principal value of largest size. A coupling is the size of eQVzz/h, for the isotope's tabulated quadrupole moment Q (Stone, IAEA, INDC(NDS)-0833, 2021). A site's number counts its element's sites in the structure's order."], "caution": "Some of these results are doubtful; see the notes after them.", "values": {"sites": {"Zr1": {"Vzz_1e21_V_per_m2": 2.32, "asymmetry": 0.64, "isotope": "91Zr", "quadrupole_coupling_size_MHz": 9.86, "highest_NQR_line_MHz": 2.77}, "Zr2": {"Vzz_1e21_V_per_m2": -2.16, "asymmetry": 0.27, "isotope": "91Zr", "quadrupole_coupling_size_MHz": 9.18, "highest_NQR_line_MHz": 2.71}, "Cu": {"Vzz_1e21_V_per_m2": -0.1, "asymmetry": 0.0, "Vzz_axis": "along c", "isotope": "63Cu", "quadrupole_coupling_size_MHz": 0.55, "highest_NQR_line_MHz": 0.275}}}, "structure": {"cell": {"a": 9.537, "c": 4.333}, "sites": [["Zr", "8h", 0.3362, 0.3362, 0], ["Zr", "8i", 0.3308, 0, 0], ["Cu", "2a", 0, 0, 0]], "relaxed_in": "r²SCAN", "starting_structure": "a calculated one from the Alexandria database"}, "ground_state": {"method": "r²SCAN", "program": "dft", "energy_above_hull_meV_per_atom": 127, "magnetic_order": "none"}, "notes_on_the_results": {"notes": ["At Cu, a coarser mesh of k-points changes the gradient by 17%.", "By Löwdin's projections, Cu's d orbitals hold 9.68 electrons, and dxy + dx²−y² − (dxz + dyz)/2 − dz² is +0.01, with z along the axis of Vzz. These counts move charge from anions to cations, so they compare only between sites with like neighbours, and to about 0.03 electron. A positive imbalance makes Vzz more positive, but uneven p orbitals, which aren't counted, often outweigh it.", "At Zr1 and Zr2, a coarser mesh of k-points may change the gradient by up to a quarter, or by 0.04 × 10²¹ V/m² where it is small."]}, "run_times": {"this_property": ["r²SCAN single point with electric field gradients (9 atoms, 2,187 k-points): 18 s on 16 vCPUs (Intel Xeon).", "r²SCAN single point with electric field gradients (9 atoms, 1,029 k-points): 30 s on 4 vCPUs (Intel Xeon).", "r²SCAN single point (9 atoms, 648 k-points): 29 s on 4 vCPUs (Intel Xeon).", "Together these used 8.7 vCPU-minutes."]}}